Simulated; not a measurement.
{"formula": "RbTiO(PO4)", "space_group": "Pna2_1", "property": "point defect", "of": {"defect": "interstitial Rb"}, "method": {"name": "r²SCAN supercell at one k-point, searched from several starting structures in PBEsol, corrected for its size, and set against HSE06's band edges", "program": "VASP 6.6.1, with our DFT code for the band edges and the permittivity, and pydefect 0.10.1 for the correction"}, "notes": ["Charges from +1 to −1 were calculated, in a supercell of 128 atoms whose images lie 12.4 Å apart. There, at one mean-value k-point, away from Γ, VASP relaxed six defect structures with PBEsol, and then, with r²SCAN, the best at each charge that the defect held. A relaxation stops, often at its first step in the second functional, once it is predicted to gain under 4 meV more in the first or 8 meV in the second, and that gain is counted. One that runs out of steps may have up to 50 meV left. The size correction (after Kumagai and Oba) uses a static permittivity of 13 to 28 by axis.", "Only its likeliest places were calculated, so a lower one may have been missed. Only the nearest neighbours are listed, so longer bonds may be left out. In such a compound of Ti, HSE06's gap may be too wide as well as too narrow, and the levels' depths err with it. The edges' error also passes into the formation energies of charged states, and of those with a shallow or localised carrier.", "The remaining notes are on the crystal's structure and ground state.", "In a wide-gap oxide of Ti, V, Nb, Ta, Mo or W, the gap in r²SCAN is typically 0 to 15% below the measured edge of absorption, by our tests."], "structure": {"cell": {"a": 12.981, "b": 6.525, "c": 10.551}, "sites": [["Rb", "4a", 0.1064, 0.1912, 0], ["Rb", "4a", 0.1165, 0.7828, 0.2487], ["Ti", "4a", 0.1287, 0.4986, 0.5675], ["Ti", "4a", 0.2466, 0.7622, 0.817], ["P", "4a", 0.0004, 0.3351, 0.3123], ["P", "4a", 0.1799, 0.0029, 0.5602], ["O", "4a", 0.0138, 0.4804, 0.4244], ["O", "4a", 0.0139, 0.5388, 0.6894], ["O", "4a", 0.095, 0.8035, 0.8337], ["O", "4a", 0.0978, 0.203, 0.292], ["O", "4a", 0.1133, 0.1922, 0.5887], ["O", "4a", 0.1141, 0.8136, 0.5301], ["O", "4a", 0.2208, 0.4589, 0.4306], ["O", "4a", 0.2227, 0.5511, 0.6837], ["O", "4a", 0.249, 0.4596, 0.1742], ["O", "4a", 0.2488, 0.5438, 0.9449]], "relaxed_in": "r²SCAN", "starting_structure": "a measured one from the Crystallography Open Database"}, "values": {"host_band_gap_eV": 4.79, "stable_charges": [1, 0], "further_charges_may_be_stable": true, "transition_levels": [{"charges": "+1/0", "above_valence_band_eV": 3.74, "below_conduction_band_eV": 1.04, "kind": "electron localised at the defect"}], "formation_energy_with_fermi_level_at_valence_band_top_eV": {"+1": -2.78, "0": 0.97}, "formation_energy_with_fermi_level_in_mid_gap_eV": -0.38, "growth_for_these_energies": {"favours_the_defect": "most", "chemical_potentials_from_elements_at_0_K_eV": {"Rb": -1.23}, "in_equilibrium_with": ["solid Rb₂Ti₆O₁₃ from the Materials Project", "solid Rb₃P₇ (structure by analogy)", "solid Rb₃PO₄ from the Materials Project"]}, "opposite_growth": {"chemical_potentials_from_elements_at_0_K_eV": {"Rb": -3.51}, "in_equilibrium_with": ["O₂ gas at 1000 K and 1 bar", "solid TiO₂ from the Materials Project", "solid RbTi₂(PO₄)₃ from the Materials Project"], "adds_to_formation_energy_eV": 2.27}, "unpaired_electrons": {"+1": 0, "0": 1}, "capture_of_a_carrier": {"charge_before": 0, "captures": "hole", "zero_phonon_line_eV": 3.74, "relaxation_energy_eV": 0.92, "mean_phonon_energy_meV": 98, "huang_rhys_factor": 9.4, "classical_barrier_to_nonradiative_capture_eV": 2.17, "emission_peak_if_radiative_eV": 2.83, "emission_width_at_300_K_eV": 0.72}}, "ground_state": {"method": "r²SCAN", "program": "our DFT code", "energy_above_hull_meV_per_atom": 0, "magnetic_order": "none"}, "notes_on_the_results": {"notes": ["Aligned by the mean electrostatic potential, HSE06's valence-band top lies 0.77 eV below r²SCAN's, and its conduction-band bottom 0.50 eV above r²SCAN's, whose gap is 3.52 eV with the supercell's settings. Unless it is said below, a deep level stays put while those edges move, so its depth changes by that edge's shift.", "At the level (+1/0) the electron is localised on a single Ti (one with 6 O neighbours). Its energy is taken from the orbital that it fills, in the distorted cell with that orbital empty, since r²SCAN would spread it out, and moves with the conduction-band bottom from r²SCAN to HSE06. It isn't known whether the defect can turn negative, since no starting structure put a second electron into the first one's distortion.", "At a charge of +1, it has 8 O at 2.69 to 2.98 Å and 1 Rb at 3.04 Å, and one Rb atom has moved 1.4 Å away from it. At a charge of 0 the defect has the localised electron. 89% of its orbital is on one Ti. The Ti's 6 bonds to O, of 1.86 to 2.05 Å, lengthen by between 0.04 and 0.09 Å.", "From its element at 0 K, whatever else that would form, it costs 1.23 eV less.", "At a charge of 0 the defect can capture a hole from the valence-band top, which frees 3.74 eV. The atoms then move, by 1.8 amu^½ Å in mass-weighted distance, and give 0.92 eV to phonons, so the emission peaks at 2.83 eV. Of that relaxation, 0.34 eV is the correction for the cell's size, mostly for the ions' polarisation beyond it. The motion and its forces are only those within the cell. By the forces that set off that motion, the phonons' mean energy is 98 meV, and so the Huang–Rhys factor is 9.4. That makes the band 0.71 eV wide at half its height in the cold, and 0.72 eV at 300 K. The two states' parabolas cross 2.2 eV up, which is the classical barrier to capture without light. Any error in HSE06's gap passes into these energies. Stiff modes rule the phonons' mean energy, so the Huang–Rhys factor is a lower bound. The hole is taken from its band's edge, though by this method it first traps itself in this crystal, by 0.91 eV, which would lower the zero-phonon line by as much. In our tests in GaN, this method's emission peaks were 0.15 to 0.9 eV too low.", "By this method an electron also traps itself in the perfect crystal, by 0.80 eV, so no more than the rest of its depth binds it to the defect.", "O₂ is taken as no richer than at 1000 K and 1 bar, and all else is at 0 K. With the Fermi level less than 2.78 eV above the valence-band top its energy is below zero, so it would form until it had pushed the Fermi level back."], "on_the_method": {"known_error": "This sort of defect wasn't checked systematically, but donors' levels deeper than 0.1 eV were 0.4 eV from measured ones on average, and anion vacancies' 0.6 eV; formation energies were 0.5 eV off for Schottky and Frenkel pairs, nearly all in halides, and a like calculation of neutral oxygen vacancies was 0.8 eV off."}}, "run_times": {"this_property": ["Our DFT code, r²SCAN single point (64 atoms, 12 k-points): 22 s on 4 vCPUs (AMD EPYC).", "Our DFT code, HSE06 single point (64 atoms, 8 k-points): 4.4 min on 32 vCPUs (Intel Xeon).", "Our DFT code, r²SCAN single point with band energies (64 atoms, 45 k-points, bands at 4 k-points): 23 s on 16 vCPUs (AMD EPYC).", "Our DFT code, r²SCAN DFPT Γ-point phonons, permittivity and Born charges with their ground state (64 atoms, 12 k-points, further k-points of its own for the field's response): 13 min on 16 vCPUs (Intel Xeon).", "pydefect, finite-size charge corrections, 14 runs: 2 to 3 s each on 4 vCPUs, summing to 31 s.", "Its runs, timed or not, include those on the perfect crystal, and any on an element, but not those behind its hull of competing phases."]}}